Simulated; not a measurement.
{"formula": "BiCrTiO6", "space_group": "P4_2nm", "property": "dielectric response", "method": {"name": "r²SCAN+U (U = 1 eV on Cr and 1.4 eV on Ti) finite displacements for the vibrations and the Born charges, by forces and Berry phases, and HSE06 perturbation theory for the electronic permittivity, at 0 K, in its magnetic order", "program": "dft", "known_error": "In our tests of this method on magnetic insulators in which HSE06 gave a value, most of them with a U, the electronic permittivity was typically 5% from the measured one (12 crystals, whose mean errors reached 10%), and the static one typically 7% (15, many measured at room temperature, whose mean errors reached 21%)."}, "notes": ["Perturbation theory here doesn't take r²SCAN with spin, so the electronic permittivity is HSE06's, on the same structure.", "r²SCAN can greatly overstate the polar distortion of a salt of Pb or Bi, and the frequencies and the static permittivity may then be well off.", "The indices and the reflectance, at normal incidence, hold well below the gap and above the vibrations, and the polarisability is by Clausius and Mossotti's relation. A single permittivity is a mean over directions, and the single index and the reflectance follow from the mean electronic permittivity. The principal indices are listed lowest first, and the birefringence is their spread.", "Tensors have x along a and y in the plane of a and b, and a Born tensor is that of the atom at its site's listed position, with a row for each direction of the field. An element's sites are numbered in the structure's order.", "The listed frequencies are harmonic, at Γ and transverse, with each degenerate set given once. Stability away from Γ wasn't calculated.", "The static permittivity is for a cell that keeps its shape, so it leaves out any part from a piezoelectric strain.", "The values leave out spin–orbit coupling.", "The remaining notes are on the crystal's structure and ground state.", "In our tests on oxides, the gap in r²SCAN with a U missed measured ones by 0.5 eV on average, and was about as often too wide as too narrow.", "r²SCAN+U can choose the wrong magnetic order, or give one to a crystal that really has none."], "caution": "Some of these results are doubtful; see the notes after them.", "structure": {"cell": {"a": 4.688, "c": 9.299}, "sites": [["Bi", "2a", 0, 0, 0], ["Cr", "2a", 0, 0, 0.3331], ["Ti", "2a", 0, 0, 0.6646], ["O", "4c", 0.1829, 0.1829, 0.5024], ["O", "4c", 0.1995, 0.1995, 0.8241], ["O", "4c", 0.2002, 0.2002, 0.1754]], "relaxed_in": "r²SCAN+U (U = 1 eV on Cr and 1.4 eV on Ti)", "starting_structure": "a calculated one from the Alexandria database"}, "values": {"static_permittivity": 24.6, "electronic_permittivity": 5.86, "ionic_permittivity": 18.7, "refractive_index": 2.42, "principal_refractive_indices": [2.339, 2.339, 2.576], "birefringence": 0.237, "reflectance_below_the_gap": 0.172, "electronic_polarisability_Å3_per_formula_unit": 15.1, "static_permittivity_tensor": [[26.2, 0, 0], [0, 26.2, 0], [0, 0, 21.4]], "electronic_permittivity_tensor": [[5.47, 0, 0], [0, 5.47, 0], [0, 0, 6.64]], "born_charges_e": [{"site": "Bi", "mean": 5.32, "tensor": [[5.2, -0.81, 0], [-0.81, 5.2, 0], [0, 0, 5.57]]}, {"site": "Cr", "mean": 3.28, "tensor": [[3.1, -0.8, 0], [-0.8, 3.1, 0], [0, 0, 3.64]]}, {"site": "Ti", "mean": 6.37, "tensor": [[6.01, -0.89, 0], [-0.89, 6.01, 0], [0, 0, 7.1]]}, {"site": "O1", "mean": -2.65, "tensor": [[-2.36, -1.11, 0.47], [-1.11, -2.36, 0.47], [0.11, 0.11, -3.22]]}, {"site": "O2", "mean": -2.54, "tensor": [[-2.26, -0.97, -0.42], [-0.97, -2.26, -0.42], [-0.37, -0.37, -3.11]]}, {"site": "O3", "mean": -2.3, "tensor": [[-2.53, -1.4, 0.15], [-1.4, -2.53, 0.15], [0.13, 0.13, -1.83]]}], "infrared_active_frequencies_cm-1": [73, 166, 190, 238, 257, 278, 279, 311, 333, 334, 415, 430, 460, 496, 499, 500, 505, 548, 553, 597, 638, 719], "permittivity_that_each_adds": [0.1, 1.36, 2.95, 5.61, 0.09, 0.35, 0.0, 0.4, 2.19, 0.98, 0.18, 2.35, 0.08, 0.03, 0.01, 0.0, 1.21, 0.0, 0.79, 0.01, 0.0, 0.0], "other_optical_frequencies_cm-1": [119, 141, 212, 220, 278, 313, 321, 344, 376, 488, 563, 591, 627, 649, 743], "highest_polar_longitudinal_frequency_cm-1": 731}, "ground_state": {"method": "r²SCAN+U", "program": "dft", "energy_above_hull_meV_per_atom": 96, "magnetic_order": "antiferromagnetic"}, "notes_on_the_results": {"notes": ["Of the 18.7 that the ions add to the mean permittivity, 5.61 comes from the vibration at 238 cm⁻¹ (kinetic energy 82% Ti and 13% O), 2.95 from that at 190 cm⁻¹ (47% O, 36% Bi and 15% Cr) and 2.35 from that at 430 cm⁻¹ (50% O and 49% Cr). The lowest vibration that adds 0.1 or more is at 73 cm⁻¹ (80% Bi and 16% Ti), and adds 0.10. The polar vibrations' mean frequency, weighted by what each adds and taken over inverse squares, is 246 cm⁻¹.", "The lowest optical vibration's kinetic energy is 80% Bi and 16% Ti, and the highest one's 99% O.", "Where the gap without exact exchange is narrow or closed, as it is here, HSE06's electronic permittivity can be far off.", "For comparison, the crystal was relaxed again and calculated wholly in PBEsol, with a U of 2.8 eV on Cr. Its volume there is 0.3% smaller. Its gap on the k-mesh is then 0.42 eV. That gives a mean electronic permittivity of 8.29 and a static one of 29.2, with the lowest vibration at 64 cm⁻¹. That relaxation, and any run in PBEsol with phonons or Berry phases, count in this record's times, but not in its values."]}, "run_times": {"this_property": ["r²SCAN+U finite-difference Γ-point phonons with their ground state (18 atoms, 128 k-points, spin-polarised): 9.7 min on 16 vCPUs (Intel Xeon).", "r²SCAN+U single point with Berry-phase polarisation, 22 runs (18 atoms, 256 k-points, spin-polarised): 25 to 88 s each on 16 vCPUs (Intel Xeon), summing to 18 min.", "HSE06 single point (18 atoms, 75 k-points, spin-polarised): 80 s on 16 vCPUs (Intel Xeon).", "HSE06 DFPT permittivity and Born charges with their ground state (18 atoms, 75 k-points, further k-points of its own for the field's response, spin-polarised): 16 min on 32 vCPUs (Intel Xeon).", "PBEsol+U single point, 8 runs (18 atoms, spin-polarised): from 12 s (32 k-points, light settings) to 39 s (192 k-points) on 4 vCPUs (AMD EPYC), summing to 2.5 min.", "PBEsol+U single point (18 atoms, 256 k-points, spin-polarised): 19 s on 16 vCPUs (AMD EPYC).", "PBEsol+U relaxation (18 atoms, 100 k-points, spin-polarised, 6 steps): 16 s on 16 vCPUs (AMD EPYC).", "PBEsol+U search for the lowest filling of the orbitals (18 atoms, 18 k-points, spin-polarised, light settings): 12 s on 4 vCPUs (AMD EPYC).", "PBEsol+U single point with band energies (18 atoms, 192 k-points, bands at 103 k-points, spin-polarised): 27 s on 16 vCPUs (AMD EPYC).", "PBEsol+U single point with band energies (18 atoms, 192 k-points, bands at 4 k-points, spin-polarised): 31 s on 4 vCPUs (AMD EPYC).", "PBEsol+U DFPT Γ-point phonons, permittivity and Born charges with their ground state (18 atoms, 192 k-points, further k-points of its own for the field's response, spin-polarised): 13 min on 16 vCPUs (Intel Xeon).", "Together these used 20 vCPU-hours."]}}